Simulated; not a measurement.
{"defect": "a dangling bond on Si, backed by two C and one O", "passivant": "H", "place": "0.8 Å into the 3C-SiC from interface 1, 3C-SiC(001) under SiO₂", "stack": "SiO₂ on 3C-SiC(001)", "series": ["H on the dangling bonds in a stack of SiO₂ on 3C-SiC(001)"], "model": "The clean cell has 270 atoms and is 11.1 × 11.1 Å in the plane. It repeats 14 Å of 3C-SiC and 11 Å of amorphous SiO₂, with no vacuum. In the plane the 3C-SiC has r²SCAN's lattice constant (a = 4.357 Å). The film is one small, fully bonded network of about 2.2 g/cm³, which stands in for the glass. Interface 1 has 24 Si–O bonds to the film. Interface 2 has 25 Si–O bonds to the film. The cell is one of 48 networks that were annealed by switching bonds under a model of springs, with four H atoms on chosen sorts of site. The learned potential PET-MAD relaxed the lowest, and r²SCAN chose among eight for a low energy, a clean gap, a small field in the channel and a usual density. The cell was aged until 47 anneals and pushes with PET-MAD proposed nothing that r²SCAN put 0.01 eV lower. r²SCAN then relaxed its atoms and its period. A real interface has many local structures, and this is only one.", "method": "Plane-wave PAW DFT in our DFT code, with waves that fade out about a cutoff of 510 eV and end at 561, the one k-point (¼, ¼, ¼) and 0.01 eV of Gaussian smearing. The meta-GGA r²SCAN and the screened hybrid HSE06 each relaxed all the atoms, at a fixed lattice. The learned potential PET-MAD, which knows no charge, relaxed 12 starts of the bare defect and 13 with the passivant, and proposed their forms. Rough neutral single points, and then the relaxed states' orbitals, suggested which charges could be stable with the Fermi level between about -1.6 and 3.8 eV on HSE06's scale below. No charge past ±4 was tried, nor past ±2 in a cell that differs from the clean one only by an O atom or an added H. r²SCAN relaxed the likeliest forms, and any that were built by rule, with the charge +1, 0 or −1 when bare and +2, +1 or 0 with the passivant. In each charge that the passivated one held, it also relaxed any new form among the lowest two that another learned potential found from those forms and 32 or more distortions. HSE06 relaxed the lowest of them, and further starts. Each charge's lowest state was then solved again with a free spin and a search for lower electronic states. A charge counts only if it stays at the defect, and its periodic images are removed by this study's own solution of Komsa and Pasquarello's model for layered dielectrics. The single points are only of the charges that HSE06 holds. So small a cell can't show a shallow level. A layer's band edges are calculated apart, in the same functional on a k-mesh, and lined up by the potential at its inner atoms. They are the bulk material's, and lack a thin layer's confinement, though a monolayer's are those of the lone sheet. A crystal's have r²SCAN's shift from spin–orbit coupling, which nothing else has, and a glass's lie in the tails of its bands. No energy has vibrations or temperature.", "known_errors": "Against 10 measured activation energies of H₂'s reaction with dangling bonds and of the H's loss, with zero-point terms, HSE06 was 0.35 eV off on average (16% of their size). That missed our marks, but beat predicting no change between like cases. The others' mean misses were: HISS 0.36 eV (17%), r²SCAN 0.39 eV (18%). At the Si and Ge of a channel, its barriers counted from H₂ in the gas were on average 0.33 eV too low (21%), and its energies to free an H atom 0.48 eV too high (18%). Some of the measured barriers count from H₂ dissolved in the oxide, which could move that first error by 0.1 eV (6%) either way. Those are all in Si, SiGe, SiC or SiO₂, and no other material's, passivant's or step's energy was checked. r²SCAN's anharmonic X–H stretches were on average 2.6% from 12 measured ones, some of them on free surfaces. That failed our check, as it did no better between like cases than predicting no change. Against 10 measured levels of dangling bonds at Si and SiC under SiO₂, HSE06 was 0.58 eV off on average (28% of the gap). That failed our check, as it did no better between like cases than predicting no change. On Si its +1/0 levels were on average 0.31 eV too low (28%), and its 0/−1 levels 0.13 eV too high (12%). On SiC those of a C adatom over a second-layer C, which may not be the measured centre, were 2.01 eV too high (62%). On the hollow site, which was tried afterwards, its +1/0 level was 0.43 eV too low (13%), and its 0/−1 level 0.92 eV too high (28%). Against 46 measured levels of main-group defects in bulk crystals, placed in the middle of such stacks' channels, HSE06 gave a value for 43, and was 0.13 eV off on average (7% of the gap). That missed our marks, but beat predicting no change between like cases. Against 24 measured levels of transition metals placed likewise, HSE06 was 0.18 eV off on average (13% of the gap). That passed our check. Against 9 measured levels in insulators, which are less surely assigned, HSE06 gave a value for 7, and was 0.54 eV off on average (8% of the insulator's calculated gap), mostly too low. That missed our marks, but beat predicting no change between like cases. Against 36 measured valence offsets at insulators, HSE06 was 0.73 eV off on average (36% of their size), mostly too low. That missed our marks, but beat predicting no change between like cases. HSE06's isotropic hyperfine couplings were a median of 22% from 9 measured ones. That missed our marks, but beat predicting no change between like cases. This stack's HSE06 barrier for electrons from the valence edge of 3C-SiC into amorphous SiO₂, as a mean over its interfaces, is 0.64 eV (11%) under one laboratory's measurement. A 4×4 k-mesh moved r²SCAN's formation energies of seven defects by up to 0.03 eV (about 1%) in a stack on Si that is 12 Å wide, and a Si vacancy's by 0.18 eV (about 5%) in one of 11 Å. The search for forms had one round unless the method says two, and it can miss a lower one, above all in a glass. After one round, a harder search put some charge over 0.1 eV lower in r²SCAN in 18 of 70 random defects, by 0.55 eV on average (19% of those formation energies) and up to 1.3. After two, a third round did so in 8 of 50 others, by 0.47 eV on average (23% of those formation energies) and up to 1.0. A state with fewer than two unpaired electrons had our DFT code's light search for lower electronic states, and its standard one lowered none of 180 such states. In 139 defects, VASP's r²SCAN levels on the same structures differed by 0.02 eV on average (0.8% of the first layer's HSE06 gap). In 73 cases drawn at random, a wider search from another seed found a passivated form over 0.1 eV lower in r²SCAN for 21, by up to 3.44 eV (74% of its binding energy). In 69 cases, VASP's r²SCAN binding energy on the same structures differed by 0.03 eV on average (0.5%).", "notes": ["The passivated site is the clean stack's own, which was built round this H.", "In each charge the search preferred forms in which the passivant stays as a cap on that atom. One with other bonds can be lower.", "The lone interstitial: In HSE06's charge +1 it brings the new bonds C126–H271 and Si138–H271. In HSE06's charge −1 it brings the new bonds Si136–H271 and Si138–H271.", "Bare: At a level outside the gap of 3C-SiC, one of the two charges would in time give its carrier to those bands. It stays at the defect here, since this thin cell's gap is wider or its own atoms hold it.", "With the passivant: Other charges were tried only in r²SCAN, which gave none that HSE06 took up. This cell can't show a shallow level."], "conventions": "Edges, levels and orbitals count from each functional's own valence edge of 3C-SiC, where that layer comes nearest to the bare defect, though a lone interstitial inside that layer counts from the edge at its own place. A built-in field makes that edge vary with depth, which moves any energy that changes the charge. A binding energy is what it takes to remove the passivant, and a reaction energy is negative where passivation gives energy off. An energy at an edge or at mid-gap has the Fermi level there in 3C-SiC, and each defect in its lowest held charge. Atoms keep their numbers in the clean stack, added ones follow those, and z runs across the layers. Each near atom is at its periodic image nearest the defect, so a bond may cross the cell's edge. An IAO charge is an atom's charge in our DFT code's intrinsic atomic orbitals.", "band_edges_eV": {"HSE06": {"3C-SiC": {"valence": 0.0, "conduction": 2.22}, "amorphous SiO₂": {"valence": -2.13, "conduction": 5.34}}, "HISS": {"3C-SiC": {"valence": 0.0, "conduction": 2.75}, "amorphous SiO₂": {"valence": -2.45, "conduction": 6.09}}, "TASK": {"3C-SiC": {"valence": 0.0, "conduction": 1.99}, "amorphous SiO₂": {"valence": -1.98, "conduction": 6.51}}, "r²SCAN": {"3C-SiC": {"valence": 0.0, "conduction": 1.72}, "amorphous SiO₂": {"valence": -1.73, "conduction": 4.63}}, "G₀W₀ from HSE06, in the bulk crystal, on HSE06's scale, with no like correction to the defect's levels": {"known_error": "G₀W₀'s edges aren't shown to be better than the hybrids'. It has no vertex terms or vibrations, its gap of Si is 1.41 eV, or 26% over the 1.12 measured at room temperature, and a start from r²SCAN made seven crystals' gaps 6 to 15% narrower.", "3C-SiC": {"valence": -0.69, "conduction": 2.13}}}, "binding_energy_eV": {"against a free H atom": {"with both in charge 0": {"HSE06": 3.43, "HISS": 3.55, "r²SCAN": 3.45}, "at the valence edge": {"HSE06": 1.69, "HISS": 1.55, "r²SCAN": 2.16}, "at mid-gap": {"HSE06": 2.8, "HISS": 2.92, "r²SCAN": 3.02}, "at the conduction edge": {"HSE06": 3.43, "HISS": 3.55, "r²SCAN": 3.45}}, "against interstitial H, as found at one place 3.5 Å into the 3C-SiC": {"at the valence edge, where HSE06 gives that the charge +1": {"HSE06": -0.02, "r²SCAN": 0.75}, "at mid-gap, where HSE06 gives that the charge +1": {"HSE06": 2.2, "r²SCAN": 2.47}, "at the conduction edge, where HSE06 gives that the charge −1": {"HSE06": 3.04, "r²SCAN": 3.08}}}, "reaction_energy_at_mid-gap_eV": {"exchanging atoms with H₂ molecules": {"HSE06": -0.54, "HISS": -0.66, "r²SCAN": -0.68}}, "effect on the gap of 3C-SiC": {"bare, it has a deep level in the gap; with the passivant, it is neutral across the gap": ["HSE06", "HISS", "r²SCAN"]}, "lowest_held_charges_as_the_Fermi_level_rises_through_that_gap": {"bare": {"HSE06": ["+1", "0"], "HISS": ["+1", "0"], "TASK": ["+1", "0"], "r²SCAN": ["+1", "0"]}, "passivated": {"HSE06": ["0"], "HISS": ["0"], "r²SCAN": ["0"]}}, "charge_transition_levels_eV": {"bare": {"+1/0": {"HSE06": 1.74, "HISS": 2.0, "TASK": 1.53, "r²SCAN": 1.3}, "0/−1": {"HSE06": 2.67, "HISS": 3.14, "TASK": 2.45, "r²SCAN": 2.3}}, "passivated": "No deep level was found."}, "agreement_of_the_functionals": {"spread_of_the_binding_energy_at_mid-gap": "0.22 eV, or 8% of HSE06's binding energy", "all_give_the_reaction_with_the_elements_one_sign": true, "all_give_one_effect_on_the_gap": true}, "bare_at_mid-gap_in_HSE06": [{"charge": "+1", "net_spin_moment_mu_B": 0, "atoms": [{"atom": "Si159", "bonds_angstrom": {"O226": 1.576, "C146": 1.786, "C144": 1.789}, "bond_angles_degrees": [110.3, 114.2, 121.4], "iao_charge": 1.42, "iao_charge_in_the_clean_stack": 1.16}], "largest_move_of_a_host_atom_angstrom": {"within 5 Å": 0.61, "beyond": 0.4}, "localised_orbitals": [{"eV": 2.31, "spin": "both", "filling": 0.0, "share_on_the_near_atoms": 0.6, "largest_shares": {"Si159": 0.25, "C146": 0.05, "C144": 0.05, "O225": 0.05}}], "included_correction_for_periodic_images_eV": 0.12}], "passivated_in_HSE06": [{"charge": "0", "net_spin_moment_mu_B": 0, "atoms": [{"atom": "Si159", "bonds_angstrom": {"H171": 1.437, "O226": 1.611, "C144": 1.852, "C146": 1.852}, "bond_angles_degrees": [105.4, 108.7, 109.3, 109.4, 110.1, 113.8], "iao_charge": 1.16, "iao_charge_in_the_clean_stack": 1.16}, {"atom": "H171", "bonds_angstrom": {"Si159": 1.437}, "iao_charge": -0.13, "iao_charge_in_the_clean_stack": -0.13}], "distances_across_the_defect_angstrom": {"Si159–H171": 1.44}, "largest_move_of_a_host_atom_angstrom": {"within 5 Å": 0.0, "beyond": 0.01}, "included_correction_for_periodic_images_eV": 0.0, "near_atoms_angstrom": {"Si159": [-0.46, -0.32, -0.45], "H171": [0.46, 0.32, 0.45], "O226": [-1.6, -1.07, 0.41], "C146": [0.45, -1.56, -1.47], "C144": [-1.36, 0.96, -1.44], "O225": [1.98, 1.12, 1.38], "O224": [-1.5, 2.0, 1.07], "Si160": [2.37, 1.56, -0.14], "Si132": [-0.03, 1.87, -2.39], "O266": [0.85, -0.52, 2.92], "Si133": [1.71, -0.66, -2.49], "Si169": [-2.4, 1.97, -0.26], "Si158": [1.43, -2.76, -0.44], "C148": [1.25, 2.71, -1.2], "C149": [2.96, 0.18, -1.35], "Si179": [1.42, 0.99, 2.88], "Si168": [-2.93, -1.78, -0.19], "Si131": [-0.89, -2.43, -2.44], "Si142": [-2.61, 0.11, -2.52]}}], "hydrogen's_vibrations_in_r²SCAN": {"charge": "0", "stretches_with_only_that_bond's_atoms_moving_per_cm": [{"bond": "Si159–H171", "length_angstrom": 1.434, "with_H": {"harmonic": 2562, "anharmonic_fundamental": 2514}, "with_D": {"harmonic": 1843, "anharmonic_fundamental": 1818}}], "harmonic_modes_of_its_H_with_all_other_atoms_held_per_cm": [732, 813, 2527], "their_zero_point_energy_eV": {"H": 0.252, "D": 0.179}}, "charges_tried_and_not_held_with_the_passivant": {"r²SCAN": {"+2": "a hole lay in the stack's own filled states, wholly or in part", "+1": "a hole lay in the stack's own filled states, wholly or in part"}}, "run_times": ["r²SCAN relaxation in our DFT code, 5 runs (269 to 270 atoms): 36 to 326 s each on 16 vCPUs (AMD EPYC, AMD EPYC 9755, Intel Xeon).", "search of the defect's forms with the learned potential PET-MAD, 4 runs (269 to 271 atoms): 321 to 407 s each on 16 vCPUs (AMD EPYC, Intel Xeon).", "r²SCAN single point with a search for lower states in our DFT code, 4 runs (269 to 270 atoms): 75 to 319 s each on 16 vCPUs (AMD EPYC, Intel Xeon).", "r²SCAN rough single points on the proposed forms in our DFT code, 12 runs (269 to 271 atoms): 28 to 151 s each on 16 vCPUs (AMD EPYC, AMD EPYC 9755, Intel Xeon 6975P-C).", "HSE06 relaxation in our DFT code, 4 runs (269 to 270 atoms): 219 to 706 s each on 16 vCPUs (AMD EPYC, Intel Xeon).", "HSE06 single point with a search for lower states in our DFT code (270 atoms): 30 s on one H200.", "HSE06 single point with a search for lower states in our DFT code, 7 runs (269 to 271 atoms): 29 to 34 s each on one H100.", "HISS single point with a search for lower states in our DFT code, 4 runs (269 to 270 atoms): 43 to 44 s each on one H100.", "HISS single point with a search for lower states in our DFT code (270 atoms): 49 s on one H200.", "TASK single point with a search for lower states in our DFT code, 3 runs (269 atoms): 11 to 14 s each on one H100.", "TASK single point with a search for lower states in our DFT code (270 atoms): 91 s on 16 vCPUs (AMD EPYC).", "r²SCAN relaxation in our DFT code, 21 runs (270 to 271 atoms): 10 to 19 s each on one H100.", "relaxations with a learned potential, and not DFT, 7 runs (270 to 271 atoms): 6 to 25 s each on one shared H100.", "r²SCAN single point with a search for lower states in our DFT code, 4 runs (270 to 271 atoms): 11 to 12 s each on one H100.", "HSE06 relaxation in our DFT code, 6 runs (270 to 271 atoms): 14 to 22 s each on one H100.", "r²SCAN displacements of hydrogen in our DFT code (270 atoms): 465 s on 16 vCPUs (AMD EPYC 9755)."]}